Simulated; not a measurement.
{"formula": "LuB2", "space_group": "P6/mmm", "property": "relaxed structure and ground state", "method": {"name": "RPBE", "program": "dft", "in_general": "The crystal is relaxed with density functional theory in a plane-wave PAW code, using RPBE, a GGA functional, with spin. DFT starts from a learned potential's guess (PET-MAD or PET-OMat) where that lies near the starting structure, and from the starting structure too where the guess goes far. A few collinear magnetic orders are tried wherever a moment survives, and the relaxation keeps the starting symmetry unless such an order lowers it. All this is at 0 K, for perfectly ordered crystals, without zero-point energy, spin–orbit coupling, a Hubbard U or long-range dispersion forces."}, "values": {"volume_Å3_per_atom": 11.41, "density_g_per_cm3": 9.54, "formation_energy_eV_per_atom": -0.655, "band_gap_eV": 0.0, "magnetic_order": "none"}, "structure": {"cell": {"a": 3.257, "c": 3.726}, "sites": [["Lu", "1a", 0, 0, 0], ["B", "2d", "1/3", "2/3", 0.5]], "relaxed_in": "RPBE", "starting_structure": "a measured one from the Crystallography Open Database", "before_relaxation": {"space_group": "P6/mmm", "cell": {"a": 3.244, "c": 3.706}, "sites": [["Lu", "1a", 0, 0, 0], ["B", "2d", "1/3", "2/3", 0.5]]}}, "measured": ["Measured at an unlisted temperature: a = 3.244 Å and c = 3.706 Å (High Temperatures-High Pressures 22, 453, 1990; COD 1510749). The relaxed volume is 1.4% larger."], "notes_on_the_results": {"notes": ["Relaxed LuB₂: space group P6/mmm, 3 atoms in the primitive cell, 11.41 Å³ per atom, 9.54 g/cm³", "Neighbours: Lu has 12 B at 2.65 Å and 6 Lu at 3.26 Å. B has 3 B at 1.88 Å and 6 Lu at 2.65 Å.", "Formation energy: −0.655 eV per atom, from hcp Lu (space group P6_3/mmc) and α-rhombohedral B (space group R-3m).", "Magnetism: no moments. No lower state came from starting with parallel spins.", "Band gap (RPBE): none, so it is a metal. The density of states at the Fermi level, averaged over about 0.1 eV, is 0.29 per eV per atom."]}, "run_times": {"this_calculation": ["RPBE single point, 4 runs (3 atoms): from 3 s (294 k-points, spin-polarised) to 4 s (1,210 k-points, spin-polarised, light settings) on 4 vCPUs (AMD EPYC), summing to 14 s.", "RPBE relaxation, 2 runs (3 atoms, 5 steps): 4 s (1,440 k-points) and 9 s (7,200 k-points) on 4 vCPUs (AMD EPYC).", "RPBE single point with band energies (3 atoms, 1,584 k-points, bands at 448 k-points): 5 s on 4 vCPUs (AMD EPYC).", "Together these used 2.1 vCPU-minutes."]}}